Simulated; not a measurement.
{"formula": "ScIr2Si", "space_group": "Cmcm", "property": "optical response and colour of a metal", "method": {"name": "r²SCAN", "program": "dft", "known_error": "In our tests on 21 metals, its reflectance near 633 nm missed the measured one by 4 percentage points in the median, but by 19 to 28 in copper, TiN and AuAl₂, and in an earlier test by 38 in VN."}, "notes": ["The spectrum is that of independent particles, without local fields or spin–orbit coupling. The free electrons' damping isn't calculated, but taken as 0.1 eV. The transitions between bands are smeared by 0.1 eV, and their lifetimes, which would smooth peaks and dips, are left out.", "A reflectance is a flat surface's at normal incidence, and the colour is that of its mirror reflection in daylight. They and ε are means over polarisations. The film is free-standing and has that mean ε, and the sunlight is AM1.5G. The sphere is far smaller than the wavelength, and a value for a range is a mean over photon energy. The dip is the lowest clear local minimum from 390 to 750 nm, and its place is only rough.", "The lowest plasmon is taken as the first energy at which ε₁ rises through zero with an ε₂ under 2, or under 5 if that zero is sharp. The strongest peak of energy loss can lie far higher. Over 8 eV ε₁ often grazes zero, so the plasmon can be many eV wide, and another zero could have counted. Its energy hasn't been tested against measurement."], "caution": "The crystal's structure or ground state is in some doubt; see the notes after the results.", "values": {"unscreened_plasma_energy_of_free_electrons_eV": 3.98, "least_unscreened_plasma_energy_over_polarisations_eV": 2.81, "polarisation_of_plasmon_and_onset": "along a", "lowest_plasmon_eV": 20.3, "interband_onset_eV": null, "reflectance_percent": {"450 nm": 50, "550 nm": 48, "633 nm": 45, "650 nm": 44}, "permittivity_at_633_nm": {"ε1": 5.5, "ε2": 15}, "dip_in_reflectance": {"wavelength_nm": 660, "reflectance_percent": 44}, "interband_ε2": {"0.5 eV": 85, "0.75 eV": 52, "1 eV": 38, "1.25 eV": 26, "1.5 eV": 17, "2 eV": 16, "3 eV": 14, "5 eV": 7.7}, "colour_CIELAB": {"L*": 75, "a*": -4, "b*": -2, "C*": 4}, "sunlight_absorbed_by_an_opaque_piece_percent": 43, "daylight_through_a_10_nm_film_percent": 24, "width_of_hyperbolic_range_eV": 0.0, "absorption_of_a_small_sphere_in_water_um2_per_um3": {"400 to 700 nm": 14, "700 to 1350 nm": 6.6}, "mean_interband_ε2_from_800_to_2500_nm": 40}, "structure": {"cell": {"a": 3.688, "b": 9.632, "c": 6.879}, "sites": [["Sc", "4c", 0, 0.0578, 0.25], ["Ir", "8f", 0, 0.3618, 0.0456], ["Si", "4c", 0, 0.7765, 0.25]], "relaxed_in": "r²SCAN", "starting_structure": "a calculated one from the Alexandria database"}, "ground_state": {"method": "r²SCAN", "program": "dft", "energy_above_hull_meV_per_atom": 123, "magnetic_order": "none"}, "notes_on_the_results": {"notes": ["The free electrons' plasma energy is 3.98 eV (4.7 along a, 2.8 along b and 4.1 along c). The plasmon is given for light polarised along a, where the crystal conducts best. That polarisation's ε₁ first rises through zero at 1.73 eV, but with an ε₂ of 15 that is too damped to count as a plasmon. The lowest zero that is sharp, or has little loss, is the plasmon at 20.30 eV.", "Up to 8 eV, the mean ε₂ of the transitions between bands has a local peak of 21 at 2.4 eV. For light polarised along a, the ε₂ of the transitions between bands is already over 1 at 0.3 eV, the lowest energy that is looked at, so no onset is given. A clear window, in which it stays under 1 just above the plasmon, is looked for only where the plasmon lies under 5 eV.", "At 633 nm, depending on the polarisation, it reflects 47% along a, 41% along b and 46% along c, a contrast of 6 points.", "Between 0.5 and 5 eV, a small sphere of it in water absorbs with its most prominent peak at 1.73 eV, where its cross-section for each volume is 12 μm² per μm³ and ε is −1.5 + 13i for the polarisation that absorbs most. By 5 eV that cross-section has risen further, to 54. The sphere's plasmon needs ε₁ near −3.5 and a small ε₂.", "From 3.50 eV to 5.09 eV, ε₁ is negative for one polarisation and positive for another, and that is the widest of several such stretches. But to count as hyperbolic it has to be larger in size than ε₂ in both, and no such range is 0.05 eV wide. Within that stretch it comes nearest at 4.94 eV, where ε is 1.1 + 8.3i along a, 1.3 + 7.5i along b and −1.3 + 7.2i along c.", "The remaining notes are on the crystal's structure and ground state.", "Started from a learned potential's guess instead, DFT relaxes the crystal into another form, with space group Cmcm and 14.99 Å³ per atom, which is 22 meV per atom lower, and which the energy above the hull doesn't count."]}, "run_times": {"this_property": ["r²SCAN single point with independent-particle optics (8 atoms, 540 k-points, 270-point k-mesh for the optics, 119 bands, k·p interpolation between the k-points): 1.7 min on 4 vCPUs (Intel Xeon)."]}}